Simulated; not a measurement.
{"formula": "Rb2Np2ZrS6", "space_group": "C2/m", "property": "relaxed structure and formation energy", "method": {"name": "r²SCAN+rVV10", "program": "dft", "known_error": "On compounds of Pa to Cm in our tests, with or without rVV10, it missed over 50 measured formation enthalpies by 0.07 to 0.08 eV per atom and 147 volumes by 2.2% on average."}, "notes": ["A learned potential took the relaxation's first steps, and DFT finished it. No distortion of lower symmetry was looked for, except any that an order of spins or orbitals brings, so the crystal may be unstable against one.", "The values with spin–orbit coupling rest on a further run, with no atom moved and the spins started along c. All the others leave it out. With Pa to Cm we haven't tested the coupling's effect on the formation energy against measurement, and it can differ much between functionals and between programs.", "The hull is built from a list of measured and predicted phases of these elements, in the same method. Most of those were relaxed by a learned potential and then loosely by DFT, which in a few left the potential's cell as it was.", "In our tests the cohesive energies of 22 transition metals missed by 0.4 eV per atom on average, and a compound carries its elements' errors in proportion.", "In our tests the cohesive energies of Th to Cm missed by up to 1 eV per atom.", "A label such as S1 counts that element's sites, in the structure's order.", "The formation energy is relative to bcc Rb, α-Np, ω-Zr (lower in r²SCAN+rVV10 than its usual form) and orthorhombic S₈.", "Our list of phases has no other structure of this formula, so none was compared.", "A partly filled 5f shell has several states in r²SCAN, and a calculation can end in one that is up to 0.1 eV per atom above the lowest, with another gap and another ranking of the magnetic orders.", "The moments on neptunium are the spins alone, without the orbital moment, which opposes the spin and is usually as large or larger. The real moments on neptunium, and their order, may be quite different, or they may vanish.", "Neptunium has no stable isotope, so this crystal is radioactive.", "Its two gaps alone don't show whether spin–orbit coupling has inverted the bands.", "With spin–orbit coupling a gap in r²SCAN+rVV10 is usually too narrow, unless the bands are inverted, so it needn't be nearer the real one than the gap without.", "r²SCAN+rVV10 can choose the wrong magnetic order, or give one to a crystal that really has none."], "caution": "Some of these results are doubtful; see the notes after them.", "structure": {"cell": {"a": 6.947, "b": 11.907, "c": 8.075, "beta": 106.9}, "sites": [["Rb", "4g", 0, 0.1706, 0], ["Np", "4h", 0, 0.334, 0.5], ["Zr", "2c", 0, 0, 0.5], ["S", "4i", 0.2454, 0, 0.3113], ["S", "8j", 0.2206, 0.1565, 0.689]], "relaxed_in": "r²SCAN+rVV10", "before_relaxation": {"source": "a calculated one from the Alexandria database", "space_group": "C2/m", "cell": {"a": 6.854, "b": 11.797, "c": 8.207, "beta": 106.12}, "sites": [["Rb", "4g", 0, 0.1677, 0], ["Np", "4h", 0, 0.3339, 0.5], ["Zr", "2c", 0, 0, 0.5], ["S", "4i", 0.2565, 0, 0.3144], ["S", "8j", 0.2223, 0.1605, 0.6855]]}}, "values": {"formation_energy_eV_per_atom": -1.905, "energy_above_hull_meV_per_atom": 19, "cohesive_energy_eV_per_atom": 5.17, "band_gap_eV": 0.4, "gap_is_direct": false, "least_direct_gap_eV": 0.62, "density_g_per_cm3": 4.83, "volume_Å3_per_atom": 29.05, "magnetic_order": "ferromagnetic", "kind_of_order_is_decided_in_this_method": false, "net_moment_μB_per_formula_unit": 8.0, "formation_energy_with_spin_orbit_eV_per_atom": -1.873, "band_gap_with_spin_orbit_eV": 0.26, "dimensions_of_bonding": 3, "is_polar": false, "nearest_neighbours_Å": {"Zr–S": 2.6, "Np–S": 2.79, "Rb–S": 3.3}, "neighbours": {"Rb": "6 S (4 at 3.30 and 2 at 3.39 Å)", "Np": "6 S (4 at 2.79 and 2 at 2.80 Å) [NpS₆ octahedron, angles 81 to 96°]", "Zr": "6 S (2 at 2.60 and 4 at 2.61 Å) [ZrS₆ octahedron]", "S1": "1 Zr at 2.60 Å, 2 Np at 2.79 Å and 2 Rb at 3.30 Å", "S2": "1 Zr at 2.61 Å, 2 Np at 2.79 and 2.80 Å and 2 Rb at 3.30 and 3.39 Å"}, "shortest_distances_of_other_pairs_Å": {"Np–Np": 3.95, "Rb–Rb": 3.95, "Np–Zr": 3.98}, "lowest_mixture_of_other_formulas": [{"formula": "RbNpS2", "space_group": "R-3m", "share_of_atoms": 0.364, "formation_energy_eV_per_atom": -1.922, "structure_is_from": "Alexandria"}, {"formula": "Np2ZrS5", "space_group": "Pnma", "share_of_atoms": 0.364, "formation_energy_eV_per_atom": -2.065, "structure_is_from": "Alexandria"}, {"formula": "Rb2ZrS3", "space_group": "C2/c", "share_of_atoms": 0.273, "formation_energy_eV_per_atom": -1.735, "structure_is_from": "Alexandria"}], "energy_above_that_mixture_meV_per_atom": 19}, "notes_on_the_results": {"notes": ["Through its 6 S, Np shares edges with 3 Np and 3 Zr. Through its 6 S, Zr shares edges with 6 Np. That count leaves out Rb.", "The magnetic order is undecided, since the lowest states are too close to rank with confidence.", "The gap depends on the order: in r²SCAN+rVV10 and on the same k-points, another state, with opposed spins and no net moment, has a gap that is 0.05 eV wider.", "The band gap is indirect, from Γ to the zone-boundary point k = (0, 1, 0). Both edges of the gap belong to the majority spin. The least direct gap within one spin lies at the zone-boundary point k = (0, 1, 0). r²SCAN puts the filled 5f levels of neptunium too high and the empty ones too low, so the real gap may be much wider than r²SCAN's. Here k is in the reciprocal axes of the conventional cell.", "A run with spin–orbit coupling can settle in several states, so it was started both afresh and from the saved density of a run without the coupling. The start from the density gives the values with the coupling, since it ended 42 meV per Np atom below the fresh start, which had a gap of 0.20 eV. These starts can't rule out a still lower state. Each run that read the density was on the DFT code, and its time includes a repeat of the run that saved it."]}, "run_times": {"relaxation_and_ground_state": ["The learned potential PET-OMat, first guess at the structure, which DFT may not use (11 atoms): 10 s on 4 vCPUs (AMD EPYC).", "r²SCAN+rVV10 single point (11 atoms, 30 k-points, spin-polarised): 69 s on 4 vCPUs (AMD EPYC).", "r²SCAN+rVV10 single point, 19 runs (spin-polarised): from 16 s (11 atoms, 63 k-points, light settings) to 24 min (44 atoms, 48 k-points) on 16 vCPUs, summing to 45 min.", "r²SCAN+rVV10 relaxation (11 atoms, 63 k-points, spin-polarised, 7 steps): 2.8 min on 16 vCPUs (Intel Xeon).", "r²SCAN+rVV10 single point with band energies, 3 runs (11 atoms, spin-polarised): from 41 s (45 k-points, bands at 13 k-points) to 3.0 min (192 k-points, bands at 135 k-points) on 16 vCPUs, summing to 5.2 min.", "r²SCAN+rVV10+SOC single point with band energies, 2 runs (11 atoms, 45 k-points): 2.5 min (bands at 13 k-points) and 4.5 min (with a search for the band edges over many further k-points) on 16 vCPUs.", "r²SCAN+rVV10+SOC single point with band energies, 2 runs (11 atoms, 45 k-points): 9.9 min (bands at 13 k-points) and 23 min (with a search for the band edges over many further k-points) on 4 vCPUs (Intel Xeon).", "Together these used 18 vCPU-hours."]}}